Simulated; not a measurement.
{"formula": "Pt5SiAs", "space_group": "P4/mmm", "property": "orbital make-up of the electronic states", "method": {"name": "r²SCAN, with Löwdin's projections of the states", "program": "our DFT code", "known_error": "In our tests on 61 crystals, our DFT code and VASP agreed within 0.05 eV on a centre and 1 point on a share nine times in ten, but another choice of orbitals often changes a share by 10 to 60% of itself, and typically moves a centre by 0.1 eV, or by 0.3 for an early metal's d and 0.7 for a metal's p."}, "notes": ["Our DFT code projects the states on free atoms' orbitals, made orthogonal by Löwdin's method, and our own script averages over energy, so counts and shares are approximate.", "A shell's centre is the mean energy of the middle 80% of its filled states, over all its element's atoms, and its marks are the means around their 10% and 90% points. Its count includes its share of the bonds, so a formally empty shell has one too.", "Energies are from the Fermi level, and states are counted down to −12 eV, or −17 for Si 3p, As 4s and As 4p. A shell may have gaps between its marks, so its centre is a mean and needn't be a level. Weight in a distant band can pull a mark far out, and the centre too.", "Densities of states are of both spins, and are converged to about 5%, except beside narrow peaks and in dips. Those at the Fermi level are averaged over about 0.1 eV, so beside a steep edge they take in its tail.", "The rest of the states lies in shells that aren't named, such as most elements' outer s, or in no orbital, as between the atoms. Most metals' empty p shells aren't projected on, so their neighbours' counts and shares take in part of that weight.", "These states are calculated without spin–orbit coupling, which would split Pt 5d."], "values": {"filled_shells": {"Pt 5d": {"electrons_per_atom": 9.0, "centre_eV": -3.61, "lower_mark_eV": -6.3, "upper_mark_eV": -1.4}, "Si 3p": {"electrons_per_atom": 2.8, "centre_eV": -5.5, "lower_mark_eV": -7.9, "upper_mark_eV": -1.7}, "As 4s": {"electrons_per_atom": 1.9, "centre_eV": -11.3, "lower_mark_eV": -13.3, "upper_mark_eV": -2.0}, "As 4p": {"electrons_per_atom": 3.2, "centre_eV": -5.47, "lower_mark_eV": -7.7, "upper_mark_eV": -1.5}}, "states_at_the_fermi_level_per_eV_per_atom": 0.57, "mean_states_per_eV_per_atom_in_ranges_from_the_fermi_level": {"−1.5 to 0 eV": 0.57, "−0.3 to 0 eV": 0.49, "0 to 0.3 eV": 0.57, "0 to 1.5 eV": 0.41}, "shares_at_the_fermi_level_percent": {"Pt 5d": 60, "As 4p": 16, "As 4s": 3, "Si 3p": 1, "the rest": 20}, "states_at_the_fermi_level_per_eV_per_atom_of_its_element": {"Pt 5d": 0.48, "Si 3p": 0.051, "As 4s": 0.12, "As 4p": 0.66}}, "structure": {"cell": {"a": 3.901, "c": 7.185}, "sites": [["Pt", "1a", 0, 0, 0], ["Pt", "4i", 0, 0.5, 0.2962], ["Si", "1b", 0, 0, 0.5], ["As", "1c", 0.5, 0.5, 0]], "relaxed_in": "r²SCAN", "starting_structure": "a calculated one from the Alexandria database"}, "ground_state": {"method": "r²SCAN", "program": "our DFT code", "energy_above_hull_meV_per_atom": 166, "magnetic_order": "none"}, "notes_on_the_results": {"notes": ["Within 1.5 eV of the Fermi level the density of states, per eV and atom and averaged over about 0.1 eV, is highest (1.18) at the lower end of that range. Within 1.5 eV of the Fermi level it is lowest (0.19) at +1.05 eV."]}, "run_times": {"this_property": ["Our DFT code, r²SCAN single point with density of states (7 atoms, 405 k-points, 2,601-point k-mesh for the density of states): 49 s on 4 vCPUs (Intel Xeon)."]}}